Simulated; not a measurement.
{"property": "formation energy and charge levels of a defect in a 2D semiconductor or insulator", "host": "monolayer PdS₂ (pentagonal)", "formula": "PdS2", "defect": "an adatom of Cl", "symbol": "Cl_ad", "series": ["Adatoms on monolayer PdS₂, with what is put in changing", "Monolayers with Cl as an adatom, with the host changing"], "method": "Plane-wave PAW DFT in our DFT code, on a free-standing monolayer that repeats only in its plane, with no symmetry and no vibrations. r²SCAN+rVV10 made 112 rough relaxations in a cell of 48 sites at one k-point, from different sites, remade bonds, random moves and net spins, and from the lowest neutral shapes among 120 relaxations in the learned potential PET-MAD and in another. r²SCAN+rVV10 relaxed the lowest few at each charge in the main cell of 72 sites at Γ, and HSE06, which has no dispersion here, relaxed the lowest few of those, and each charge's shape at the next. r²SCAN+rVV10 also tried HSE06's lowest. rev-vdW-DF2 relaxed only r²SCAN+rVV10's lowest, or failing that HSE06's. Each of these three functionals has its own lattice, which is held. Forces were brought under 0.025 eV/Å. The charges from −2 to +2 were tried. The screened hybrid is a single point on HSE06's structure. It is r²SCAN with a share of exact exchange that follows the sheet's calculated screening, from 7% at short range to 100% at long range. Spin–orbit coupling is only in the values that name it, which are single points with any moment along the normal. Each listed charge's lowest state in the main cell was tested by our DFT code's search for lower electronic states. A charged cell is corrected to a lone defect by our own form of the dielectric-slab correction (after Komsa and others, Phys. Rev. X 4, 031044), with r²SCAN+rVV10's static polarisabilities and the far atoms' potentials. VASP 6.6.1 repeated r²SCAN+rVV10's structures as single points.", "lab_check_and_known_error": "This kind missed its lab check for levels, sites and ionisation energies, and passed it for the type of doping. The levels were measured by tunnelling in Mo and W dichalcogenides on substrates, while these sheets are free, and are themselves uncertain by 0.1 to 0.35 eV. With spin–orbit shifts added, HSE06's one-electron levels missed 21 measured depths by 0.30 eV on average (14% of the gap, against a mark of 10%), mostly by being shallower, and ordered 87% of clearly different pairs rightly. Its charge transition levels missed 12 by 0.29 eV (15%), the screened hybrid's by 0.27 (14%), and both ordered only 55% rightly. HSE06 had the measured type of doping in 24 of 26 cases, and the site, shape or spin in 10 of 14, some of them measured on thicker crystals, and two hosts' ionisation energies missed by 3% on average. Before doubtful measurements were set aside those were 25 of 29, 10 of 15 and, for three hosts, 6%. No formation energy was checked against a measurement. In r²SCAN+rVV10, and mostly in Mo and W dichalcogenides, a cell about twice as large moved formation energies and levels by 0.02 eV on average (under 1% of the mean energy or gap), though a shallow carrier's can move by 0.2. In that functional VASP repeated 49 formation energies to 0.02 eV on average (0.7% of their mean size), and 99 levels to under 0.01 eV (0.3% of the gap). In 59 cases from across this kind, a search with three times the starts found an HSE06 state that was over 0.1 eV lower (4% of a typical gap) at 10 of 195 charges, by up to 0.85 eV, though at none in a Mo or W dichalcogenide.", "definitions": "A defect counts as named while its guests stay near their sites and no other atom leaves its own by most of a bond. Other defects of the same atoms, such as swaps, weren't searched in full. Charge transition levels are thermodynamic, between the lowest shapes and spins found at each charge, and include the weakly screened energy of charging a sheet in vacuum. Of the band gaps, only the screened hybrid's and G₀W₀'s have that energy too, so a level just beyond another method's edge (a negative depth) can be inside a free sheet's gap. The screened hybrid's depths can be a few tenths of an eV too large, as its gap is mostly wider than G₀W₀'s and lacks spin–orbit coupling. A substrate or a dielectric would narrow the gap, and make donors and acceptors shallower. A carrier spreads over the cell if its mean weight on the outer half of the atoms is over 60% of that on all. A charge that is only such a carrier isn't counted, and a method that doesn't hold a charge has no value for its levels. A defect that is positive at mid-gap acts as a donor, and one that is negative as an acceptor, while a neutral one may still be a deep trap. There two charges are given where a level lies within 0.1 eV, and a neutral defect's spread carrier counts as given up. The screening length is 2π times the in-plane polarisability. One-electron levels are Kohn–Sham eigenvalues above that method's valence band, aligned by the far atoms with no charge correction. They're among the ten bands on either side of the last filled one, less those that spread over the cell. Without spin or spin–orbit coupling each holds two electrons. HSE06's solid reservoirs have r²SCAN+rVV10's cells, which are scaled to its own minimum unless they hold layers, chains or molecules. In a limit that is rich in one of the host's elements, the monolayer sets the other's, and no further compound is considered. A method in which the monolayer is unstable against its elements has no such limits. Heights count from the bent sheet, and nearest atoms are in Å from the defect's middle, with z along the normal. Moments are Hirshfeld's. A small v is a vacancy.", "notes": ["HSE06 suits metals poorly, so its formation energies that rest on metallic Pd are less sure, though the levels don't rest on that. In HSE06, r²SCAN+rVV10 and rev-vdW-DF2 that metal has a cohesion of about 3.0, 4.4 and 4.0 eV an atom.", "Cl_ad(-1) is counted, in r²SCAN+rVV10 and the runs that start from it, with another shape. There: One Cl lies 2.06 Å beyond the sheet's outer plane of atoms, leaning from its nearest atom, with 1 Pd at 2.72 Å.", "Cl_ad(-1) ended with another shape in rev-vdW-DF2 than it started with.", "At the charge +2, r²SCAN+rVV10 didn't hold a further hole at the defect.", "At the charge -2, r²SCAN+rVV10 didn't hold a further electron at the defect."], "host_values": {"lattice_constants_Å": {"HSE06": [5.427, 5.524], "r²SCAN+rVV10": [5.407, 5.526], "rev-vdW-DF2": [5.435, 5.551]}, "bonds_in_HSE06_Å": {"S–S": [2.08], "Pd–S": [2.31, 2.32]}, "band_gap_eV": {"HSE06": 2.19, "screened hybrid": 2.76, "r²SCAN+rVV10": 1.44, "rev-vdW-DF2": 1.3, "r²SCAN+rVV10 with spin–orbit coupling": 1.41, "G₀W₀ from r²SCAN, on HSE06's structure": 2.49}, "valence_band_from_the_vacuum_eV": {"HSE06": -6.2, "screened hybrid": -6.53, "r²SCAN+rVV10": -5.75, "rev-vdW-DF2": -5.78, "r²SCAN+rVV10 with spin–orbit coupling": -5.75}, "static_screening_length_in_r²SCAN+rVV10_Å": 24.8, "formation_energy_eV_per_formula_unit": {"HSE06": -1.29, "r²SCAN+rVV10": -0.65, "rev-vdW-DF2": -0.58}}, "formation_energy_when_neutral_eV": {"from Cl₂ gas": {"HSE06": 0.37, "r²SCAN+rVV10": -0.14, "rev-vdW-DF2": -0.06, "r²SCAN+rVV10 in VASP": -0.13}}, "energy_released_as_the_free_neutral_atom_joins_the_sheet_eV": {"HSE06": 0.94, "r²SCAN+rVV10": 1.45, "rev-vdW-DF2": 1.47}, "charge_with_the_Fermi_level_at_mid_gap": {"HSE06": "0", "screened hybrid": "0", "r²SCAN+rVV10": "0", "rev-vdW-DF2": "0"}, "charges_stable_within_the_gap": {"HSE06": [1, 0, -1], "screened hybrid": [1, 0, -1]}, "charge_transition_levels": [{"transition": "(+1/0)", "from_the_vacuum_eV": {"HSE06": -5.83, "screened hybrid": -6.0, "r²SCAN+rVV10": -6.0, "rev-vdW-DF2": -6.0, "r²SCAN+rVV10 with spin–orbit coupling": -6.0, "r²SCAN+rVV10 in VASP": -6.01}, "above_the_valence_band_eV": {"HSE06": 0.37, "screened hybrid": 0.53, "r²SCAN+rVV10": -0.24, "rev-vdW-DF2": -0.22, "r²SCAN+rVV10 with spin–orbit coupling": -0.25}, "below_the_conduction_band_eV": {"HSE06": 1.81, "screened hybrid": 2.23, "r²SCAN+rVV10": 1.68, "rev-vdW-DF2": 1.51, "r²SCAN+rVV10 with spin–orbit coupling": 1.67}}, {"transition": "(0/-1)", "caution": "Some of these results are doubtful; see the notes after them.", "from_the_vacuum_eV": {"HSE06": -4.5, "screened hybrid": -4.49, "r²SCAN+rVV10": -4.47, "rev-vdW-DF2": -4.67, "r²SCAN+rVV10 with spin–orbit coupling": -4.46, "r²SCAN+rVV10 in VASP": -4.46}, "above_the_valence_band_eV": {"HSE06": 1.71, "screened hybrid": 2.04, "r²SCAN+rVV10": 1.29, "rev-vdW-DF2": 1.11, "r²SCAN+rVV10 with spin–orbit coupling": 1.28}, "below_the_conduction_band_eV": {"HSE06": 0.48, "screened hybrid": 0.72, "r²SCAN+rVV10": 0.15, "rev-vdW-DF2": 0.19, "r²SCAN+rVV10 with spin–orbit coupling": 0.13}, "notes_on_the_results": {"caution": ["At the charge -1, r²SCAN+rVV10 has another shape or spin than HSE06, and rev-vdW-DF2 starts from that."]}}], "agreement_of_the_methods": "HSE06, r²SCAN+rVV10 and rev-vdW-DF2 disagree on the sign of the formation energy from the elements, and span 0.51 eV, or 138% of the largest. HSE06, screened hybrid, r²SCAN+rVV10 and rev-vdW-DF2 agree on its charge at mid-gap. From the vacuum, the 4 functionals' (+1/0) levels span 0.17 eV, or 8% of HSE06's gap. From the vacuum, the 4 functionals' (0/-1) levels span 0.20 eV, or 9% of HSE06's gap.", "states": [{"charge": 1, "method": "HSE06", "net_spin_μB": 0, "structure": "One Cl lies 1.85 Å beyond the sheet's outer plane of atoms, leaning from its nearest atom, with 1 S at 2.04 Å.", "Bader_charges_e": ["Cl -0.18"], "one_electron_levels_in_the_gap_eV": {"HSE06": ["1.70: empty, 50% on S, 32% on Pd, 18% on Cl", "2.01 (×2): empty, 54% on S, 45% on Pd"], "r²SCAN+rVV10 with spin–orbit coupling": ["0.92 (×2): empty", "1.25 (×2): empty", "1.29 (×2): empty"]}, "charge_correction_eV": 0.75, "nearest_atoms": ["Cl 0.00 0.00 2.54", "S -0.39 -0.31 0.56", "S 0.79 0.96 -0.52", "Pd 0.23 -2.46 0.08", "Pd -2.53 0.35 0.12"]}, {"charge": 0, "method": "HSE06", "net_spin_μB": 1, "structure": "One Cl lies 1.89 Å beyond the sheet's outer plane of atoms, leaning from its nearest atom, with 1 Pd at 2.44 Å. The sheet bends by 0.2 Å across the cell.", "largest_moments_μB": ["Pd 0.44", "Cl 0.38", "S 0.05"], "Bader_charges_e": ["Cl -0.45"], "one_electron_levels_in_the_gap_eV": {"HSE06": ["2.08: up, empty, 55% on S, 45% on Pd", "1.44: down, empty, 45% on Pd, 33% on Cl, 22% on S", "2.18: down, empty, 53% on S, 47% on Pd"], "r²SCAN+rVV10 with spin–orbit coupling": ["0.70: empty", "1.35: empty"]}, "nearest_atoms": ["Cl 0.00 0.00 2.69", "Pd 0.50 0.44 0.34", "S 2.72 -0.16 0.83", "S 1.09 2.65 0.85", "S -2.83 -0.19 0.76", "S -0.05 -1.70 -0.43"], "next_states_found": [{"higher_by_eV": {"HSE06": 0.17}, "net_spin_μB": 1, "structure": "One Cl lies 2.23 Å beyond the sheet's outer plane of atoms, leaning from its nearest atom, with 1 S at 2.51 Å."}]}, {"charge": -1, "method": "HSE06", "net_spin_μB": 0, "structure": "One Cl lies 2.17 Å beyond the sheet's outer plane of atoms, leaning from its nearest atom, with 1 Pd at 2.85 Å. The sheet bends by 0.2 Å across the cell.", "Bader_charges_e": ["Cl -0.72"], "one_electron_levels_in_the_gap_eV": {"HSE06": ["0.08 (×2): filled, 65% on S, 28% on Pd, 7% on Cl", "0.53 (×2): filled, 74% on Cl, 19% on S, 8% on Pd", "0.88: filled, 56% on Cl, 27% on Pd, 17% on S"], "r²SCAN+rVV10 with spin–orbit coupling": ["0.06 (×4): filled", "0.34 (×2): filled", "0.42 (×2): filled", "0.90 (×2): filled"]}, "charge_correction_eV": 0.9, "nearest_atoms": ["Cl 0.00 0.00 2.94", "Pd 0.11 0.99 0.27", "S -2.06 0.40 0.88", "S -0.44 -2.40 0.78", "S 0.64 -1.16 -0.49"]}], "lowest_neutral_shapes_of_the_search": [{"method": "r²SCAN+rVV10, roughly, in the small cell", "above_the_lowest_eV": 0.0, "net_spin_μB": 1, "structure": "One Cl lies 1.87 Å beyond the sheet's outer plane of atoms, leaning from its nearest atom, with 1 Pd at 2.45 Å. The sheet bends by 0.2 Å across the cell."}, {"method": "r²SCAN+rVV10, roughly, in the small cell", "above_the_lowest_eV": 0.31, "net_spin_μB": 1, "structure": "One Cl lies 2.10 Å beyond the sheet's outer plane of atoms, leaning from its nearest atom, with 1 S at 2.52 Å."}, {"method": "r²SCAN+rVV10, roughly, in the small cell", "above_the_lowest_eV": 0.35, "net_spin_μB": 1, "structure": "One Cl lies 2.32 Å beyond the sheet's outer plane of atoms, leaning from its nearest atom, with 1 S at 2.38 Å."}, {"method": "r²SCAN+rVV10, roughly, in the small cell", "above_the_lowest_eV": 0.63, "net_spin_μB": 1, "structure": "One S lies 1.34 Å inwards and 0.17 Å sideways from a site of S, with 1 S at 2.09 Å and 2 Pd at 2.34 Å. One S lies 1.32 Å inwards from a site of S, with 1 S at 2.05 Å and 2 Pd at 2.29 Å. One S lies 1.24 Å inwards and 0.17 Å sideways from a site of S, with 1 S at 2.05 Å and 2 Pd at 2.31 and 2.54 Å. One S lies 1.57 Å inwards and 0.21 Å sideways from a site of S, with 1 S at 2.09 Å and 2 Pd at 2.28 and 2.31 Å. One S lies 0.11 Å beyond the sheet's outer plane of atoms, in line with a site of S on the sheet's far side along the normal, with 1 S at 2.09 Å and 2 Pd at 2.29 and 2.36 Å. One Cl lies 2.01 Å outwards and 1.25 Å sideways from a site of S, with 1 Pd at 2.35 Å. A site of S is empty, and around it Pd–Pd is 3.87 Å, against 3.87 Å in the perfect sheet. The sheet bends by 0.6 Å across the cell."}], "run_times": ["r²SCAN+rVV10 single point in our DFT code (48 atoms): 17 s on 4 vCPUs (AMD EPYC).", "r²SCAN+rVV10 rough relaxations of the search, up to eight in turn, in our DFT code, 21 runs (49 atoms): 63 to 4,201 s each on 4 vCPUs (AMD EPYC, Intel Xeon).", "relaxations with a learned potential, and not DFT (49 atoms): 10 s on one shared H100.", "relaxations with the learned potential PET-MAD, and not DFT (49 atoms): 89 s on 16 vCPUs (Intel Xeon).", "r²SCAN+rVV10 single point in our DFT code, 5 runs (72 to 73 atoms): 18 to 67 s each on 16 vCPUs (AMD EPYC, Intel Xeon).", "r²SCAN+rVV10 relaxation in our DFT code, 10 runs (73 atoms): 38 to 272 s each on 16 vCPUs (AMD EPYC, Intel Xeon).", "HSE06 single point in our DFT code (72 atoms): 10 s on one H200.", "HSE06 relaxation in our DFT code, 8 runs (73 atoms): 13 to 25 s each on one H100.", "HSE06 search for a lower electronic state in our DFT code, 3 runs (73 atoms): 25 to 28 s each on one H100.", "r²SCAN+rVV10 search for a lower electronic state in our DFT code, 3 runs (73 atoms): 138 to 563 s each on 16 vCPUs (AMD EPYC, AMD EPYC 9755, Intel Xeon).", "screened hybrid single point in our DFT code (72 atoms): 20 s on one H100.", "screened hybrid single point with a search for a lower electronic state in our DFT code, 3 runs (73 atoms): 28 to 57 s each on one H100.", "rev-vdW-DF2 single point in our DFT code (72 atoms): 16 s on 16 vCPUs (AMD EPYC).", "rev-vdW-DF2 relaxation with a search for a lower electronic state in our DFT code, 3 runs (73 atoms): 31 to 282 s each on 16 vCPUs (AMD EPYC, Intel Xeon).", "r²SCAN+rVV10 spin–orbit single point in our DFT code (72 atoms): 13 s on one H100.", "r²SCAN+rVV10 spin–orbit single point with a search for a lower electronic state in our DFT code, 3 runs (73 atoms): 13 to 18 s each on one H100."]}